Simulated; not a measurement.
{"formula": "Ga2Sn2Se5", "space_group": "Pna2_1", "property": "electric field gradients and quadrupole couplings", "method": {"name": "r²SCAN+rVV10", "program": "dft", "known_error": "In our tests on 74 crystals, 83 quadrupole couplings of various elements lay typically 10% from the measured ones, and within 25% four times in five, though small ones can be far off."}, "notes": ["The gradients are for atoms at rest. Vzz is the tensor's principal value of largest size. A coupling is the size of eQVzz/h, for the isotope's tabulated quadrupole moment Q (Stone, IAEA, INDC(NDS)-0833, 2021). A site's number counts its element's sites in the structure's order.", "Spin–orbit coupling is left out, which can move the gradients at and beside Sn. In our tests it moved some heavy elements' by next to nothing, and Bi's in Bi₂Se₃ by over half.", "The remaining notes are on the crystal's structure and ground state.", "The gap in r²SCAN+rVV10 is typically 20 to 30% too narrow, by our tests."], "caution": "Some of these results are doubtful; see the notes after them.", "structure": {"cell": {"a": 12.887, "b": 6.513, "c": 11.386}, "sites": [["Ga", "4a", 0.178, 0.1519, 0], ["Ga", "4a", 0.2273, 0.6449, 0.1679], ["Sn", "4a", 0.0243, 0.4408, 0.5248], ["Sn", "4a", 0.0377, 0.0567, 0.2946], ["Se", "4a", -0.003, 0.1395, 0.0568], ["Se", "4a", 0.0523, 0.6424, 0.2474], ["Se", "4a", 0.1774, 0.9597, 0.8172], ["Se", "4a", 0.2148, 0.4963, 0.6504], ["Se", "4a", 0.2238, 0.5021, 0.9745]], "relaxed_in": "r²SCAN+rVV10", "starting_structure": "a guess, made by putting other elements into another crystal's structure, and relaxing or resizing it with learned potentials"}, "values": {"sites": {"Ga1": {"Vzz_1e21_V_per_m2": -2.05, "asymmetry": 0.63, "Vzz_axis": "towards a neighbouring Se", "isotope": "69Ga", "quadrupole_coupling_size_MHz": 8.47, "highest_NQR_line_MHz": 4.5}, "Ga2": {"Vzz_1e21_V_per_m2": -2.05, "asymmetry": 0.78, "Vzz_axis": "towards a neighbouring Se", "isotope": "69Ga", "quadrupole_coupling_size_MHz": 8.47, "highest_NQR_line_MHz": 4.65}, "Sn1": {"Vzz_1e21_V_per_m2": -10.6, "asymmetry": 0.28}, "Sn2": {"Vzz_1e21_V_per_m2": -10.5, "asymmetry": 0.14}, "Se1": {"Vzz_1e21_V_per_m2": -8.0, "asymmetry": 0.47}, "Se2": {"Vzz_1e21_V_per_m2": -8.45, "asymmetry": 0.41}, "Se3": {"Vzz_1e21_V_per_m2": -19.1, "asymmetry": 0.48}, "Se4": {"Vzz_1e21_V_per_m2": -13.3, "asymmetry": 0.87}, "Se5": {"Vzz_1e21_V_per_m2": -19.4, "asymmetry": 0.81}}}, "ground_state": {"method": "r²SCAN+rVV10", "program": "dft", "energy_above_hull_meV_per_atom": 0, "magnetic_order": "none"}, "notes_on_the_results": {"notes": ["By Löwdin's projections, Ga1's p orbital along the axis of Vzz holds 0.59 electrons, and the two across it 0.58 each on average; Ga2's p orbital along the axis of Vzz holds 0.59 electrons, and the two across it 0.58 each on average. These counts move charge from anions to cations, so they compare only between sites with like neighbours, and to about 0.03 electron. In our tests an imbalance of under 0.2 electron followed the gradient poorly.", "Where the asymmetry is near 1, Vzz's sign and axis say little."]}, "run_times": {"this_property": ["r²SCAN+rVV10 single point with electric field gradients (36 atoms, 54 k-points): 53 s on 16 vCPUs (AMD EPYC).", "r²SCAN+rVV10 single point (36 atoms, 54 k-points): 1.7 min on 16 vCPUs (AMD EPYC).", "Together these used 41 vCPU-minutes."]}}